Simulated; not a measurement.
{"formula": "Ti5FeCo4", "space_group": "P4/mmm", "property": "relaxed structure and formation energy", "method": {"name": "r²SCAN", "program": "dft", "known_error": "On magnetic metals in our tests, it missed measured formation enthalpies by 0.08 eV per atom and volumes by 2% on average. Its competing phases and elements may have used any of our builds. Put on one zero, their energies agreed within 0.13 meV per atom in nine of ten, but about one magnetic run in fifty ended in another state."}, "notes": ["A learned potential took the relaxation's first steps, and DFT finished it. No distortion of lower symmetry was looked for, except any that an order of spins or orbitals brings, so the crystal may be unstable against one.", "The hull is built from a list of measured and predicted phases of these elements, in the same method. Most of those were relaxed by a learned potential and then loosely by DFT, which in a few left the potential's cell as it was.", "In our tests the cohesive energies of 22 transition metals missed by 0.4 eV per atom on average, and a compound carries its elements' errors in proportion.", "The states at the Fermi level are averaged over about 0.1 eV.", "A label such as Ti1 counts that element's sites, in the structure's order.", "The formation energy is relative to ω-Ti (lower in r²SCAN than its usual form), ferromagnetic bcc Fe and ferromagnetic fcc Co (lower in r²SCAN than its usual form).", "Our list of phases has no other structure of this formula, so none was compared.", "r²SCAN puts the magnetic metals Cr, Fe and Co too low in energy beside many of their compounds, so one that has been made can seem unstable, most of all where that element is among its competing phases. In our tests, the formation energies of CoSb, Co₂P, Zr₂Co, HfCo₂, FeGe, FeSi and Cr₃Si lay about 0.1 to 0.2 eV per atom above measured ones, but those of Pt's alloys with Cr or Fe (CrPt₃, FePt, FePt₃ and Fe₃Pt) lay about as far below.", "r²SCAN can give a metal moments that are too large, or that the real one lacks, and can choose the wrong order."], "structure": {"cell": {"a": 2.987, "c": 14.921}, "sites": [["Ti", "1a", 0, 0, 0], ["Ti", "2g", 0, 0, 0.2006], ["Ti", "2g", 0, 0, 0.402], ["Fe", "1d", 0.5, 0.5, 0.5], ["Co", "2h", 0.5, 0.5, 0.0999], ["Co", "2h", 0.5, 0.5, 0.299]], "relaxed_in": "r²SCAN", "before_relaxation": {"source": "a calculated one from the Alexandria database", "space_group": "P4/mmm", "cell": {"a": 2.975, "c": 14.824}, "sites": [["Ti", "1a", 0, 0, 0], ["Ti", "2g", 0, 0, 0.2016], ["Ti", "2g", 0, 0, 0.4016], ["Fe", "1d", 0.5, 0.5, 0.5], ["Co", "2h", 0.5, 0.5, 0.1018], ["Co", "2h", 0.5, 0.5, 0.3014]]}}, "values": {"formation_energy_eV_per_atom": -0.374, "energy_above_hull_meV_per_atom": 3, "cohesive_energy_eV_per_atom": 5.07, "band_gap_eV": 0.0, "states_at_fermi_level_per_eV_per_atom": 0.54, "unenhanced_sommerfeld_coefficient_mJ_per_K2_per_mol_of_atoms": 1.27, "density_g_per_cm3": 6.62, "volume_Å3_per_atom": 13.31, "magnetic_order": "ferrimagnetic", "kind_of_order_is_decided_in_this_method": true, "net_moment_μB_per_formula_unit": 3.62, "dimensions_of_bonding": 3, "is_polar": false, "nearest_neighbours_Å": {"Ti–Co": 2.57, "Ti–Fe": 2.57}, "neighbours": {"Ti1": "8 Co at 2.58 Å and 6 Ti at 2.99 Å", "Ti2": "8 Co (4 at 2.57 and 4 at 2.59 Å) and 6 Ti (5 at 2.99 and 1 at 3.00 Å)", "Ti3": "4 Fe at 2.57 Å, 4 Co at 2.61 Å and 6 Ti (1 at 2.92, 4 at 2.99 and 1 at 3.00 Å)", "Fe": "8 Ti at 2.57 Å, 4 Fe at 2.99 Å and 2 Co at 3.00 Å", "Co1": "8 Ti (4 at 2.58 and 4 at 2.59 Å) and 6 Co (1 at 2.97, 1 at 2.98 and 4 at 2.99 Å)", "Co2": "8 Ti (4 at 2.57 and 4 at 2.61 Å), 5 Co (1 at 2.97 and 4 at 2.99 Å) and 1 Fe at 3.00 Å"}, "lowest_mixture_of_other_formulas": [{"formula": "Ti6FeCo5", "space_group": "Cmmm", "share_of_atoms": 0.6, "formation_energy_eV_per_atom": -0.383, "structure_is_from": "Alexandria"}, {"formula": "Ti4FeCo3", "space_group": "P4/mmm", "share_of_atoms": 0.4, "formation_energy_eV_per_atom": -0.369, "structure_is_from": "Alexandria"}], "energy_above_that_mixture_meV_per_atom": 3}, "notes_on_the_results": {"notes": ["The relaxed crystal is itself among the listed phases, one from Alexandria."]}, "run_times": {"relaxation_and_ground_state": ["The learned potential PET-OMat, first guess at the structure, which DFT may not use (10 atoms): 11 s on 4 vCPUs (AMD EPYC).", "r²SCAN single point, 4 runs (10 atoms, spin-polarised): from 19 s (64 k-points) to 89 s (400 k-points, light settings) on 4 vCPUs (AMD EPYC), summing to 3.8 min.", "r²SCAN relaxation, 2 runs (spin-polarised): 18 s (10 atoms, 324 k-points, 6 steps) and 26 s (20 atoms, 243 k-points, 5 steps) on 16 vCPUs (AMD EPYC).", "r²SCAN single point, 42 runs (10 atoms): from 12 s (324 k-points, light settings) to 48 s (676 k-points, spin-polarised) on 4 vCPUs (AMD EPYC), summing to 21 min.", "r²SCAN single point, 23 runs (20 atoms, spin-polarised): from 12 s (162 k-points, light settings) to 44 s (200 k-points, light settings) on 16 vCPUs (AMD EPYC), summing to 10 min.", "r²SCAN single point with band energies (10 atoms, 676 k-points, bands at 169 k-points, spin-polarised): 25 s on 16 vCPUs (AMD EPYC).", "Together these used 4.7 vCPU-hours."]}}